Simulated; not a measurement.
{"formula": "Ba4AsPCl2", "space_group": "P2/m", "property": "electric field gradients and quadrupole couplings", "method": {"name": "r²SCAN+rVV10", "program": "dft", "known_error": "In our tests on 74 crystals, 83 quadrupole couplings of various elements lay typically 10% from the measured ones, and within 25% four times in five, though small ones can be far off."}, "notes": ["The gradients are for atoms at rest. Vzz is the tensor's principal value of largest size. A coupling is the size of eQVzz/h, for the isotope's tabulated quadrupole moment Q (Stone, IAEA, INDC(NDS)-0833, 2021). A site's number counts its element's sites in the structure's order.", "The remaining notes are on the crystal's structure and ground state.", "The gap in r²SCAN+rVV10 is typically 20 to 30% too narrow, by our tests."], "values": {"sites": {"Ba1": {"Vzz_1e21_V_per_m2": 5.35, "asymmetry": 0.07, "isotope": "137Ba", "quadrupole_coupling_size_MHz": 30.5, "highest_NQR_line_MHz": 15.3}, "Ba2": {"Vzz_1e21_V_per_m2": 5.35, "asymmetry": 0.06, "isotope": "137Ba", "quadrupole_coupling_size_MHz": 30.5, "highest_NQR_line_MHz": 15.3}, "As": {"Vzz_1e21_V_per_m2": 3.49, "asymmetry": 0.08, "isotope": "75As", "quadrupole_coupling_size_MHz": 26.3, "highest_NQR_line_MHz": 13.2}, "P": {"Vzz_1e21_V_per_m2": 1.41, "asymmetry": 0.09}, "Cl1": {"Vzz_1e21_V_per_m2": -1.66, "asymmetry": 0.14, "Vzz_axis": "at 54° to its shortest bond (to Ba)", "isotope": "35Cl", "quadrupole_coupling_size_MHz": 3.28, "highest_NQR_line_MHz": 1.65}, "Cl2": {"Vzz_1e21_V_per_m2": -1.48, "asymmetry": 0.14, "Vzz_axis": "at 52° to its shortest bond (to Ba)", "isotope": "35Cl", "quadrupole_coupling_size_MHz": 2.92, "highest_NQR_line_MHz": 1.47}}}, "structure": {"cell": {"a": 8.116, "b": 4.685, "c": 7.911, "beta": 110}, "sites": [["Ba", "2m", 0.2603, 0, 0.7716], ["Ba", "2n", 0.2466, 0.5, 0.2298], ["As", "1a", 0, 0, 0], ["P", "1e", 0.5, 0.5, 0], ["Cl", "1f", 0, 0.5, 0.5], ["Cl", "1g", 0.5, 0, 0.5]], "relaxed_in": "r²SCAN+rVV10", "starting_structure": "a calculated one from the Alexandria database"}, "ground_state": {"method": "r²SCAN+rVV10", "program": "dft", "energy_above_hull_meV_per_atom": 1, "magnetic_order": "none"}, "notes_on_the_results": {"notes": ["By Löwdin's projections, Cl1's p orbital along the axis of Vzz holds 1.84 electrons, and the two across it 1.83 each on average; Cl2's p orbital along the axis of Vzz holds 1.83 electrons, and the two across it 1.83 each on average. These counts move charge from anions to cations, so they compare only between sites with like neighbours, and to about 0.03 electron. In our tests an imbalance of under 0.2 electron followed the gradient poorly."]}, "run_times": {"this_property": ["r²SCAN+rVV10 single point with electric field gradients (8 atoms, 128 k-points): 25 s on 4 vCPUs (Intel Xeon).", "r²SCAN+rVV10 single point (8 atoms, 128 k-points): 38 s on 4 vCPUs (Intel Xeon).", "Together these used 4.2 vCPU-minutes."]}}